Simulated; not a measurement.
{"formula": "Se", "space_group": "C222_1", "property": "refractive index and optical absorption", "method": {"name": "r²SCAN+rVV10 by independent particles, moved to HSE06's gap, without excitons, local fields, phonons or spin–orbit coupling", "program": "dft", "known_error": "In our tests on 54 crystals with direct gaps over 1.2 eV, it missed the refractive index measured below the gap by 3% on average, while Abbe numbers were about a quarter too high, and absorption near the edge was often only half the measured."}, "notes": ["Local fields would lower the index and the absorption most for light polarised perpendicular to its chains.", "The onsets share the error of HSE06's gap. In our tests on 150 semiconductors to which it gave 1 to 4 eV, HSE06 missed the measured gap by 0.3 eV on average, and was up to about 1 eV too narrow in ionic ones.", "Coordinates of k are in the reciprocal axes of the conventional cell.", "The remaining notes are on the crystal's structure and ground state.", "The crystal's relaxation began in space group C2 with 4 atoms in the primitive cell, and ended within 0.03 Å of the higher symmetry of space group C222_1.", "The gap in r²SCAN+rVV10 is typically 20 to 30% too narrow, by our tests."], "caution": "Some of these results are doubtful; see the notes after them.", "values": {"refractive_index_at_long_wavelengths": 2.84, "electronic_permittivity": 8.08, "refractive_index_at_589_nm": 3.45, "refractive_index_at_589_nm_by_polarisation": {"along a": 3.55, "along b": 3.04, "along c": 3.73}, "birefringence_at_long_wavelengths": 0.381, "birefringence_at_589_nm": 0.698, "abbe_number": null, "onset_of_direct_absorption_at_1_per_μm_eV": 2.27, "onset_above_band_gap_eV": 0.18, "onset_of_direct_absorption_at_10_per_μm_eV": 2.34, "direct_absorption_at_589_nm_per_μm": 0, "efficiency_of_an_ideal_solar_cell_0.5_μm_thick_by_direct_absorption_percent": 15.4}, "measured": ["Measured on Se (α-monoclinic, P21/c): electronic permittivity 6.1.", "Measured on Se (amorphous): electronic permittivity 6.6 (298 K).", "Measured on Se (amorphous, glassy): refractive index 2.78 (at 589.3 nm).", "Measured on Se (P3121): refractive index 3 (at 589 nm, in the basal plane, 298 K).", "Measured on Se (trigonal, class 32, P3121): refractive index 3.573 (single crystal, at 1150 nm, along c).", "Measured on Se (trigonal, class 32, P3121): refractive index 2.737 (single crystal, at 1150 nm, in the basal plane).", "Measured on Se (P3121): refractive index 3.608 (single crystal, at 1060 nm, along c, 298 K).", "Measured on Se (amorphous, glassy): refractive index 2.93 (at 589.3 nm).", "Measured on Se (P3121): refractive index 2.79 (single crystal, at 1060 nm, in the basal plane, 293 K).", "Measured on Se (trigonal, P3121): size of the birefringence 1.04."], "structure": {"cell": {"a": 5.477, "b": 8.5, "c": 5.02}, "sites": [["Se", "8c", 0.1932, 0.1049, 0.1689]], "relaxed_in": "r²SCAN+rVV10", "starting_structure": "a calculated one from the Alexandria database"}, "ground_state": {"method": "r²SCAN+rVV10", "program": "dft", "energy_above_hull_meV_per_atom": 39, "magnetic_order": "none"}, "notes_on_the_results": {"notes": ["Every transition is moved up by 0.61 eV, which makes the least direct gap 2.27 eV, as in HSE06. The band gap in HSE06 is 2.09 eV, and without phonons nothing is absorbed between the two.", "The transition across r²SCAN+rVV10's least direct gap, at a point near k = (0.44, 0.04, 0.12), is weak: its Kane energy 2|p|²/m is 0.90 eV, as a mean over polarisations (1.4 along a, 0.28 along b and 1.0 along c). The first transition at that point whose mean Kane energy is 1 eV or more lies 0.43 eV higher. But absorption is strong just above that gap, so the transition across the least direct gap doesn't describe the edge.", "The polarisations' onsets lie close together: their spread, from where one reaches 1 per μm to where all do, is 0.01 eV.", "Up to 9 eV, the mean ε₂, smoothed, has peaks of 11 at 3.1 eV, 13 at 4.1 eV and 4.9 at 6.0 eV.", "The mean index rises by 0.7819 from 656 to 486 nm, for an Abbe number of 3.1, which doesn't count, since the crystal absorbs at or near those wavelengths.", "Sunlight (AM1.5G) offers 12.7 mA/cm² above the band gap of 2.09 eV, of which a film 500 nm thick on a mirror, with no reflection at its front, absorbs 9.4 by direct transitions. With only the radiative loss of a perfect absorber with that gap, a film's efficiency would be 15.4%.", "Spin–orbit coupling, which is left out, narrows the band gap by 0.10 eV, and may move the onsets by as much.", "The remaining notes are on the crystal's structure and ground state.", "Another structure of this formula, a measured one (COD 9008579) in space group P3_221, lies 39 meV per atom below the crystal."]}, "run_times": {"this_property": ["HSE06 single point with band energies (4 atoms, 180 k-points, bands at 7 k-points): 41 s on 16 vCPUs (AMD EPYC).", "r²SCAN+rVV10 single point with independent-particle optics, 2 runs (4 atoms, 150 k-points): 14 s (1 k-point for the optics, 9 empty bands) and 2.3 min (22 empty bands) on 4 vCPUs (AMD EPYC).", "Together these used 21 vCPU-minutes."]}}